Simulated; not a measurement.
{"defect": "a regular Si atom, as a place where a carrier may trap itself", "place": "4.0 Å into the amorphous SiO₂ from interface 2, Si(110) under SiO₂", "stack": "SiO₂ on Si(110)", "series": ["regular sites of one stack as traps, in a stack of SiO₂ on Si(110)"], "model": "The clean cell has 231 atoms and is 10.9 × 11.5 Å in the plane. It repeats 19 Å of Si and 12 Å of amorphous SiO₂, with no vacuum. In the plane the Si has r²SCAN's lattice constant (a = 5.444 Å). The film is one small, fully bonded network of about 2.3 g/cm³, which stands in for the glass. The channel's atoms with one, two and three bonds to O number 10, 1 and 0 at interface 1, and 10, 0 and 0 at interface 2. The cell is one of 48 networks that were annealed by switching bonds under a model of springs, with six H atoms on chosen sorts of site. The learned potential PET-MAD relaxed the lowest, and r²SCAN chose among eight for a low energy, a clean gap, a small field in the channel and a usual density. The cell was aged until 47 anneals and pushes with PET-MAD proposed nothing that r²SCAN put 0.01 eV lower. r²SCAN then relaxed its atoms and its period. A real interface has many local structures, and this is only one.", "method": "Plane-wave PAW DFT in our DFT code, with waves that fade out about a cutoff of 510 eV and end at 561, the one k-point (¼, ¼, ¼) and 0.01 eV of Gaussian smearing. The meta-GGA r²SCAN and the screened hybrid HSE06 each relaxed all the atoms, at a fixed lattice. The learned potential PET-MAD, which knows no charge, relaxed 40 starts near this site and proposed 8 forms. Rough neutral single points, and then the relaxed states' orbitals, suggested which charges could be stable with the Fermi level between about -1.6 and 2.7 eV on HSE06's scale below. No charge past ±4 was tried, nor past ±2 in a cell that differs from the clean one only by an O atom or an added H. r²SCAN relaxed the likeliest forms, and some that were built by rule, with the charge 0 or −1. In each charge that it held, it also relaxed any new form among the lowest two that another learned potential found from those forms and 32 or more distortions. That search had two rounds, whose starts and forms are counted together, repeats included. The second had more and other distortions, and handed up to twice as many forms to r²SCAN. HSE06 relaxed the lowest of them and further starts, with the charge 0 or −1. Each charge's lowest state was then solved again, in every functional, with a free spin and a search for lower electronic states. A charge counts only if it stays at the defect. Its periodic images are removed by this study's own solution of Komsa and Pasquarello's model, with a Gaussian charge and a fitted dipole between layers of calculated permittivity, lined up at the far atoms. As a check, HSE06 relaxed each state again in a cell of twice the area, without that search. A layer's band edges are calculated apart, in the same functional on a k-mesh, and lined up by the potential at its inner atoms. They are the bulk material's, and lack a thin layer's confinement, though a monolayer's are those of the lone sheet. A crystal's have r²SCAN's shift from spin–orbit coupling, which nothing else has, and a glass's lie in the tails of its bands. No energy has vibrations or temperature.", "known_errors": "Against 10 measured levels of dangling bonds at Si and SiC under SiO₂, HSE06 was 0.58 eV off on average (28% of the gap). That failed our check, as it did no better between like cases than predicting no change. On Si its +1/0 levels were on average 0.31 eV too low (28%), and its 0/−1 levels 0.13 eV too high (12%). On SiC those of a C adatom over a second-layer C, which may not be the measured centre, were 2.01 eV too high (62%). Against 46 measured levels of main-group defects in bulk crystals, placed in the middle of such stacks' channels, HSE06 gave a value for 43, and was 0.13 eV off on average (7% of the gap). That missed our marks, but beat predicting no change between like cases. Against 24 measured levels of transition metals placed likewise, HSE06 was 0.18 eV off on average (13% of the gap). That passed our check. Against 9 measured levels in insulators, which are less surely assigned, HSE06 gave a value for 7, and was 0.54 eV off on average (8% of the insulator's calculated gap), mostly too low. That missed our marks, but beat predicting no change between like cases. Against 36 measured valence offsets at insulators, HSE06 was 0.73 eV off on average (36% of their size), mostly too low. That missed our marks, but beat predicting no change between like cases. HSE06's isotropic hyperfine couplings were a median of 22% from 9 measured ones. That missed our marks, but beat predicting no change between like cases. This stack's HSE06 barrier for holes from Si into amorphous SiO₂, as a mean over its interfaces, is 0.91 eV (20%) under the median of 4 laboratories' measurements. This stack's HSE06 barrier for electrons from the valence edge of Si into amorphous SiO₂, as a mean over its interfaces, is 0.33 eV (8%) under the median of 2 laboratories' measurements. A 4×4 k-mesh moved r²SCAN's formation energies of seven defects by up to 0.03 eV (about 1%) in a stack on Si that is 12 Å wide, and a Si vacancy's by 0.18 eV (about 5%) in one of 11 Å. The search for forms had one round unless the method says two, and it can miss a lower one, above all in a glass. After one round, a harder search put some charge over 0.1 eV lower in r²SCAN in 18 of 70 random defects, by 0.55 eV on average (19% of those formation energies) and up to 1.3. After two, a third round did so in 8 of 50 others, by 0.47 eV on average (23% of those formation energies) and up to 1.0. A state with fewer than two unpaired electrons had our DFT code's light search for lower electronic states, and its standard one lowered none of 180 such states. In 139 defects, VASP's r²SCAN levels on the same structures differed by 0.02 eV on average (0.8% of the first layer's HSE06 gap).", "notes": ["The clean stack has this site as it stands, so the formation energies are only those of charging or reshaping it.", "None of the other charges that were tried gave HSE06 a deep level in that range. This cell can't show a shallow level.", "The defect may have further levels in its own layer's wider gap, since a charge whose orbital lies in the bands of Si can't be kept on it here."], "conventions": "Edges, levels and orbitals count from each functional's own valence edge of Si, where that layer comes nearest to the defect. A formation energy has the Fermi level there. Atoms keep their numbers in the clean stack. The near atoms' places count from the defect's centre, with z across the layers. Each is at its periodic image nearest that, so a bond may cross the cell's edge. An IAO charge is an atom's charge in our DFT code's intrinsic atomic orbitals.", "the_site_in_the_clean_stack_in_HSE06": {"atoms": [{"atom": "Si147", "bonds_angstrom": ["O 1.593", "O 1.618", "O 1.618", "O 1.621"], "bond_angles_degrees": [103.3, 105.0, 107.8, 109.6, 112.9, 118.4], "iao_charge": 1.84}]}, "band_edges_eV": {"HSE06": {"Si": {"valence": 0.0, "conduction": 1.13}, "amorphous SiO₂": {"valence": -3.59, "conduction": 3.88}}, "HISS": {"Si": {"valence": 0.0, "conduction": 1.41}, "amorphous SiO₂": {"valence": -4.09, "conduction": 4.46}}, "TASK": {"Si": {"valence": 0.0, "conduction": 1.0}, "amorphous SiO₂": {"valence": -3.37, "conduction": 5.13}}, "r²SCAN": {"Si": {"valence": 0.0, "conduction": 0.76}, "amorphous SiO₂": {"valence": -3.02, "conduction": 3.35}}, "G₀W₀ from HSE06, in the bulk crystal, on HSE06's scale, with no like correction to the defect's levels": {"known_error": "G₀W₀'s edges aren't shown to be better than the hybrids'. It has no vertex terms or vibrations, its gap of Si is 1.41 eV, or 26% over the 1.12 measured at room temperature, and a start from r²SCAN made seven crystals' gaps 6 to 15% narrower.", "Si": {"valence": -0.55, "conduction": 0.86}}}, "lowest held charges as the Fermi level rises through the gap of Si": {"HSE06": ["0"], "HISS": ["0"], "TASK": ["0"], "r²SCAN": ["0"]}, "charge_states": [{"charge": "0", "formation_energy_eV": {"HSE06": 0.0, "HISS": 0.0, "r²SCAN": 0.0}, "in_HSE06": {"net_spin_moment_mu_B": 0, "atoms": [{"atom": "Si147", "bonds_angstrom": {"O208": 1.593, "O203": 1.617, "O215": 1.618, "O169": 1.621}, "bond_angles_degrees": [103.3, 105.0, 107.8, 109.6, 112.9, 118.4], "iao_charge": 1.84, "iao_charge_in_the_clean_stack": 1.84}], "largest_move_of_a_host_atom_angstrom": {"within 5 Å": 0.0, "beyond": 0.0}, "included_correction_for_periodic_images_eV": 0.0, "near_atoms_angstrom": {"Si147": [0.0, 0.0, 0.0], "O208": [1.25, 0.99, -0.1], "O203": [0.28, -1.44, -0.69], "O215": [-1.2, 0.76, -0.78], "O169": [-0.21, -0.38, 1.56], "Si144": [0.67, -1.28, 2.57], "Si140": [-1.69, 1.0, -2.31], "Si131": [-0.49, -2.57, -1.53], "Si126": [2.7, 1.62, -0.29], "O187": [-3.07, -0.97, 0.63], "O217": [1.82, -2.14, 1.81], "O160": [-0.87, 0.02, -3.3], "O178": [-2.09, -2.32, -1.42], "O210": [1.74, -0.36, -3.03], "O192": [-2.95, 1.33, 1.88], "Si150": [0.36, -0.93, -3.67], "O204": [3.52, 0.66, -1.32]}}, "change of HSE06's formation energy in a cell of twice the area, eV": 0.0}], "charges_tried_and_not_held": {"HSE06": {"−1": "an electron lay in the stack's own empty states, wholly or in part"}, "r²SCAN": {"−1": "an electron lay in the stack's own empty states, wholly or in part"}}, "run_times": ["r²SCAN relaxation in our DFT code (231 atoms): 48 s on 16 vCPUs (AMD EPYC).", "search of the defect's forms with the learned potential PET-MAD, 2 runs (231 atoms): 209 to 224 s each on 16 vCPUs (AMD EPYC, Intel Xeon).", "r²SCAN single point with a search for lower states in our DFT code (231 atoms): 91 s on 16 vCPUs (AMD EPYC).", "r²SCAN rough single points on the proposed forms in our DFT code, 2 runs (231 atoms): 131 to 145 s each on 16 vCPUs (AMD EPYC 9755, Intel Xeon 6975P-C).", "r²SCAN relaxation in our DFT code, 4 runs (231 atoms): 9 to 21 s each on one H100.", "relaxations with a learned potential, and not DFT, 2 runs (231 atoms): 8 to 15 s each on one shared H100.", "r²SCAN single point with a search for lower states in our DFT code (231 atoms): 10 s on one H100.", "HSE06 relaxation in our DFT code (231 atoms): 241 s on 16 vCPUs (AMD EPYC).", "HSE06 single point with a search for lower states in our DFT code, 2 runs (231 atoms): 29 to 36 s each on one H100.", "HSE06 relaxation in our DFT code, 3 runs (231 to 462 atoms): 14 to 57 s each on one H100.", "HISS single point with a search for lower states in our DFT code, 2 runs (231 atoms): 43 to 59 s each on one H100.", "TASK single point with a search for lower states in our DFT code (231 atoms): 11 s on one H100.", "TASK single point with a search for lower states in our DFT code (231 atoms): 85 s on 16 vCPUs (AMD EPYC).", "HSE06 relaxation in our DFT code (462 atoms): 34 s on one H200."]}